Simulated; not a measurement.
{"formula": "LaAuSi2", "space_group": "Cmcm", "property": "Mössbauer parameters", "of": {"nucleus": "197Au"}, "method": {"name": "r²SCAN", "program": "dft", "known_error": "Those of linear gold(I) were 11 to 38% too small, and those of square-planar gold(III) up to 1.9 mm/s off, most of all where the measured one is near zero."}, "notes": ["Spin–orbit coupling is left out, which can move the gradients at and beside Au. In our tests it moved some heavy elements' by next to nothing, and Bi's in Bi₂Se₃ by over half."], "structure": {"cell": {"a": 4.4, "b": 17.185, "c": 4.32}, "sites": [["La", "4c", 0, 0.0998, 0.25], ["Au", "4c", 0, 0.7547, 0.25], ["Si", "4c", 0, 0.3295, 0.25], ["Si", "4c", 0, 0.4667, 0.25]], "relaxed_in": "r²SCAN", "starting_structure": "a guess, made by putting other elements into another crystal's structure, and relaxing or resizing it with learned potentials"}, "values": {"sites": {"Au": {"isomer_shift_mm_per_s": null, "quadrupole_splitting_mm_per_s": -1.11, "Vzz_1e21_V_per_m2": -10.1, "asymmetry": 0.45, "Vzz_axis": "along b"}}}, "ground_state": {"method": "r²SCAN", "program": "dft", "energy_above_hull_meV_per_atom": 45, "magnetic_order": "none"}, "notes_on_the_results": {"notes": ["The parameters are for atoms at rest. Velocities are for the γ ray of 77.3 keV. The splitting has the sign of eQVzz, for the ground level's tabulated quadrupole moment Q of +547 mb (Stone, IAEA, INDC(NDS)-0833, 2021).", "At Au the isomer shift comes out as +2.24 mm/s.", "By Löwdin's projections in the DFT code, Au's d orbitals hold 9.58 electrons, and dxy + dx²−y² − (dxz + dyz)/2 − dz² is +0.03, with z along the axis of Vzz. These counts move charge from anions to cations, so they compare only between sites with like neighbours, and to about 0.03 electron. A positive imbalance makes Vzz more positive, but uneven p orbitals, which aren't counted, often outweigh it.", "The isomer shift is against a source in Pt, from the density at the nucleus by a straight line that is fitted to the measured shifts of 12 sites. It misses those by nearly a fifth of their range, so the shift isn't given as a value."]}, "run_times": {"this_property": ["r²SCAN single point with electric field gradients (8 atoms, 2,560 k-points): 80 s on 4 vCPUs (Intel Xeon).", "r²SCAN single point with electric field gradients on a coarser k-mesh as a check (8 atoms, 1,152 k-points): 47 s on 4 vCPUs (Intel Xeon).", "r²SCAN single point (8 atoms, 512 k-points): 24 s on 4 vCPUs (AMD EPYC).", "Together these used 10 vCPU-minutes."]}}